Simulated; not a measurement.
{"formula": "AgAu2Al2", "space_group": "P-1", "property": "relaxed structure and formation energy", "method": {"name": "r²SCAN", "program": "our DFT code", "known_error": "On alloys and other crystals with few anions or none in our tests, it missed measured formation enthalpies by 0.05 eV per atom and volumes by 1.5% on average. Its competing phases and elements may have used any of our builds. Put on one zero, their energies agreed within 0.13 meV per atom in nine of ten, but about one magnetic run in fifty ended in another state."}, "notes": ["A learned potential took the relaxation's first steps, and DFT finished it. No distortion of lower symmetry was looked for, except any that an order of spins or orbitals brings, so the crystal may be unstable against one.", "The values with spin–orbit coupling rest on a further run, with no atom moved. All the others leave it out. In our tests on six compounds, our DFT code and VASP differed by 0.01 eV per atom on average in the coupling's effect on the formation energy.", "The hull is built from a list of measured and predicted phases of these elements, in the same method. Most of those were relaxed by a learned potential and then loosely by DFT, which in a few left the potential's cell as it was.", "In our tests the cohesive energies of 22 transition metals missed by 0.4 eV per atom on average, and a compound carries its elements' errors in proportion.", "The states at the Fermi level are averaged over about 0.1 eV.", "A label such as Au1 counts that element's sites, in the structure's order.", "The formation energy is relative to fcc Ag, fcc Au and fcc Al.", "Our list of phases has no other structure of this formula, so none was compared."], "values": {"formation_energy_eV_per_atom": -0.247, "energy_above_hull_meV_per_atom": 84, "cohesive_energy_eV_per_atom": 3.63, "band_gap_eV": 0.0, "states_at_fermi_level_per_eV_per_atom": 0.22, "unenhanced_sommerfeld_coefficient_mJ_per_K2_per_mol_of_atoms": 0.51, "density_g_per_cm3": 10.92, "volume_Å3_per_atom": 16.91, "magnetic_order": "none", "formation_energy_with_spin_orbit_eV_per_atom": -0.265, "band_gap_with_spin_orbit_eV": 0.0, "states_at_fermi_level_with_spin_orbit_per_eV_per_atom": 0.22, "dimensions_of_bonding": 3, "is_polar": false, "nearest_neighbours_Å": {"Au–Al": 2.62, "Ag–Al": 2.69}, "neighbours": {"Ag": "5 Al at 2.69 to 3.09 Å and 6 Au at 2.86 to 3.11 Å", "Au1": "5 Al at 2.62 to 2.93 Å, 3 Au (1 at 2.87, 1 at 2.89 and 1 at 3.26 Å) and 3 Ag (1 at 2.93, 1 at 2.96 and 1 at 3.00 Å)", "Au2": "5 Al at 2.66 to 2.71 Å, 3 Ag (1 at 2.86, 1 at 2.91 and 1 at 3.11 Å) and 3 Au (2 at 2.89 and 1 at 3.26 Å)", "Al1": "4 Au at 2.64 to 2.71 Å, 3 Ag (1 at 2.70, 1 at 2.74 and 1 at 2.83 Å) and 3 Al (1 at 2.90, 1 at 2.93 and 1 at 3.07 Å)", "Al2": "6 Au at 2.62 to 2.93 Å, 2 Ag at 2.69 and 3.09 Å and 3 Al (1 at 2.95, 1 at 3.02 and 1 at 3.07 Å)"}, "shortest_distances_of_other_pairs_Å": {"Ag–Ag": 3.75}, "lowest_mixture_of_other_formulas": [{"formula": "AuAl2", "space_group": "Fm-3m", "share_of_atoms": 0.44, "formation_energy_eV_per_atom": -0.483, "structure_is_from": "the Materials Project"}, {"formula": "Au7Al4", "space_group": "P2_1/m", "share_of_atoms": 0.293, "formation_energy_eV_per_atom": -0.349, "structure_is_from": "our own calculations"}, {"formula": "Ag3Au", "space_group": "Pm-3m", "share_of_atoms": 0.267, "formation_energy_eV_per_atom": -0.059, "structure_is_from": "the Materials Project"}], "energy_above_that_mixture_meV_per_atom": 84}, "structure": {"cell": {"a": 5, "b": 5.04, "c": 7.148, "alpha": 78.62, "beta": 75.91, "gamma": 78.5}, "sites": [["Ag", "2i", 0.1231, 0.2398, 0.1999], ["Au", "2i", 0.1181, 0.2566, 0.6127], ["Au", "2i", 0.4662, 0.4256, 0.8228], ["Al", "2i", 0.2931, 0.9308, 0.9112], ["Al", "2i", 0.3345, 0.7766, 0.5089]], "relaxed_in": "r²SCAN", "before_relaxation": {"source": "a calculated one from the Alexandria database", "space_group": "P-1", "cell": {"a": 5.037, "b": 5.131, "c": 7.164, "alpha": 78.53, "beta": 75.94, "gamma": 78.2}, "sites": [["Ag", "2i", 0.1242, 0.2427, 0.2013], ["Au", "2i", 0.111, 0.2535, 0.6172], ["Au", "2i", 0.4643, 0.4265, 0.8219], ["Al", "2i", 0.2897, 0.9281, 0.9155], ["Al", "2i", 0.3392, 0.7792, 0.5086]]}}, "notes_on_the_results": {"notes": ["No lower state came from starting with parallel spins."]}, "run_times": {"relaxation_and_ground_state": ["The learned potential PET-MAD, first guess at the structure, which DFT may not use (10 atoms): 12 s on 4 vCPUs (Intel Xeon).", "Our DFT code, r²SCAN single point (10 atoms, 72 k-points, spin-polarised): 11 s on 4 vCPUs (AMD EPYC).", "Our DFT code, r²SCAN single point, 4 runs (10 atoms): from 7 s (196 k-points, light settings) to 17 s (576 k-points) on 16 vCPUs (AMD EPYC), summing to 42 s.", "Our DFT code, r²SCAN relaxation, 2 runs (10 atoms): 15 s (256 k-points, 7 steps) and 36 s (576 k-points, 6 steps) on 16 vCPUs (AMD EPYC).", "Our DFT code, r²SCAN single point with band energies (10 atoms, 288 k-points, bands at 725 k-points): 26 s on 16 vCPUs (AMD EPYC).", "Our DFT code, r²SCAN single point with density of states (10 atoms, 120 k-points, 960-point k-mesh for the density of states): 13 s on 16 vCPUs (AMD EPYC).", "Our DFT code, r²SCAN+SOC single point with density of states (10 atoms, 120 k-points, 960-point k-mesh for the density of states): 60 s on 16 vCPUs (AMD EPYC).", "Together these used 53 vCPU-minutes."]}}